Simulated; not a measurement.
{"formula": "NbPtGa", "space_group": "P-6m2", "property": "plasma frequency and Fermi velocity", "method": {"name": "r²SCAN", "program": "The DFT code and BoltzTraP2 26.3.1", "known_error": "In our tests on 28 metals, its plasma frequencies missed the measured ones by 13% in the median and were mostly too high, most of all in the magnets Fe and FeSn, at 1.7 and 2.6 times the measured."}, "notes": ["BoltzTraP2 interpolated the bands from 2184 irreducible k-points. The sums over the Fermi surface are at 300 K, without spin–orbit coupling. The plasma frequency is Drude's, unscreened. All electrons are taken to have one mean free path λ, which isn't calculated. Correlations that make electrons heavier are left out."], "values": {"plasma_frequency_eV": 3.0, "rms_fermi_velocity_1e5_m_per_s": 3.02, "resistivity_times_mean_free_path_1e-16_ohm_m2": 18.8, "lowest_plasma_frequency_eV": 2.97, "highest_plasma_frequency_eV": 3.01, "resistivity_times_mean_free_path_along_best_axis_1e-16_ohm_m2": 17.5, "resistivity_times_mean_free_path_along_worst_axis_1e-16_ohm_m2": 19.4}, "structure": {"cell": {"a": 4.379, "c": 2.844}, "sites": [["Nb", "1a", 0, 0, 0], ["Pt", "1d", "1/3", "2/3", 0.5], ["Ga", "1f", "2/3", "1/3", 0.5]], "relaxed_in": "r²SCAN", "starting_structure": "a calculated one from the Alexandria database"}, "ground_state": {"method": "r²SCAN", "program": "dft", "energy_above_hull_meV_per_atom": 87, "magnetic_order": "none"}, "notes_on_the_results": {"notes": ["The plasma frequency is 3.01 eV in the ab plane and 2.97 along c, with a root mean square of 3.00. On their own k-mesh, these sums have 0.59 states per eV and atom at the Fermi level.", "The resistivity times λ is 19.4 × 10⁻¹⁶ Ω m² in the ab plane and 17.5 along c, with a harmonic mean of 18.8.", "The remaining notes are on the crystal's structure and ground state.", "The crystal lies 87 meV per atom above another structure of this formula, one from Alexandria in space group F-43m."]}, "run_times": {"this_property": ["r²SCAN single point with band energies, 6 runs (3 atoms, 1,134 k-points): from 8 s (bands at 144 k-points) to 13 s (bands at 320 k-points) on 4 vCPUs (Intel Xeon), summing to 65 s.", "r²SCAN single point with band energies (3 atoms, 1,134 k-points, bands at 2,184 k-points): 15 s on 16 vCPUs (Intel Xeon).", "BoltzTraP2, band interpolation and Boltzmann transport, 4 runs (3 atoms): from 9 s (4 bands, 144 irreducible k-points) to 52 s (5 bands, 2,184 irreducible k-points) on 4 vCPUs (AMD EPYC), summing to 86 s.", "Together these used 14 vCPU-minutes."]}}